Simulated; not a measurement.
{"material": "amorphous SiO₂/largely crystalline HfO₂ with an oxide layer of Ba, at 10.9×10¹⁴ cations/cm²", "family": "thinner and thicker dipole layers between amorphous silica and largely crystalline hafnia", "design": {"dopant": "Ba", "codopant": null, "share": 50, "cations": 12}, "added_cations_1e14_per_cm2": {"Ba": 10.88}, "method": "Learned potentials made this structure. NEP89 quenched the two films, and PET-MAD relaxed them, and then, with every mass set to 25 u, melted the middle of the stack at 5000 K, held it at 3200 K for 4.5 ps, cooled it to 1400 K in 9 ps and then to 100 K, and relaxed it. r²SCAN at 500 eV (PAW, Γ point, dipole correction) then relaxed it for up to 12 steps, towards 0.12 eV/Å. Atoms tagged 0 stayed where the potentials put them, and those tagged 2 moved as one body. The undoped stacks' and crystalline oxides' values were calculated beforehand in the DFT code, with the same PAW files. A threshold shift is the vacuum step of a blank, which is the same stack with a layer of HfO₂, less this stack's. The blank's layer has as many cations as this one. What HSE06 adds to the blank is taken from a blank with eight. No cell was tested for whether bonds still join the silica to the hafnia.", "check_against_measurements": "At this dose the method failed its check. With La, Al and Y, mean shifts from the blank were 0.37 V off, where predicting no shift gives 0.29, though the three came out in the measured order. From the stack with no layer, which wasn't the check's zero, they were 0.20 V off. The measured values were interpolated or scaled from other doses, and the other elements and quantities are unchecked at this one. No measured shift was compared for Ba.", "limits": "There is no silicon channel, gate metal or fixed charge, and the layer was put at the interface by hand. The potentials have no explicit long-range electrostatics. PET-MAD's energies favour large dipoles more than r²SCAN's do, so it probably exaggerates differences between layers. The slab's free faces can set its gap. The melt's height is fixed by an assumed volume for each oxide, which the added thickness mostly repeats.", "note": "This is one small glass. Its step scatters from glass to glass by 0.6 to 1.2 V, depending on the layer, so only the mean of many is a prediction. A state's shares are as the DFT code divides it among the atoms, and another division would give other shares.", "zero_of_the_shifts": "The blank only adds HfO₂ to HfO₂, which should shift nothing, yet its vacuum step lies 0.41 ± 0.05 V from that of the stack with no layer, for an unknown cause. So the zero of these shifts is unsure by about that much, and those from the blank were mostly more negative than the measured ones.", "threshold_shift_of_all_cells_V": {"mean": -1.905, "standard_error": 0.092, "cells": 128, "mean_from_the_stack_with_no_layer": -1.495}, "r2SCAN": {"vacuum_step_hafnia_less_silica_eV": 0.621, "slab_gap_eV": 2.743, "highest_filled_state_shares": {"O": 0.93, "Si": 0.0, "Hf": 0.01, "Ba": 0.06}, "lowest_empty_state_shares": {"O": 0.57, "Si": 0.06, "Hf": 0.02, "Ba": 0.35}, "threshold_shift_V": -1.767, "largest_force_left_eV_per_angstrom": 0.136, "dopants": {"Ba": {"effective_coordination_number": 4.96, "oxygen_bond_angstrom": 2.648, "share_of_its_oxygens_on_Si": 0.29, "share_of_its_oxygens_on_Hf": 0.6}}, "Si_O_Si_bridges": 46, "oxygens_on_one_Si": 4, "O_O_bonds": 0}, "structure_from_the_learned_potentials": {"cell_angstrom": [10.5, 10.5, 31.0], "elements": "O Si Si O O Si Si O O Si O O Si O O O O O Si O O O O O O O O O Si O O Si O O O Si Si O O O Si O O O Si O O Si O O Si Si Si O Si O O O O Si O O Si Si Si O Si Si O O O O O O Hf O Hf Hf O O O O Hf Hf O Hf O O O O O O Hf Hf O O Hf Hf O O Hf O O Hf Hf O O O O Hf Hf O O Hf O O Hf O O O O O Hf O O Hf O Hf O Hf O O O O Hf O O O Hf O O O O Hf Ba Ba Ba O O O Ba Ba O Ba Ba Ba Ba Ba O O O O O O O O Ba Ba", "tags": "011101000001011010001111010101010000000011110111101000111001010111011001112211222121221112221211221122122221111211211122121212111222221211221121111111111111111111111111", "positions_angstrom": [[0.079, 10.281, 7.519], [6.154, 2.11, 11.476], [9.015, 5.92, 11.71], [8.684, 4.695, 10.591], [1.404, 2.57, 7.315], [6.35, 2.937, 8.862], [5.028, 10.358, 6.883], [2.867, 2.865, 5.205], [10.083, 4.404, 7.538], [9.795, 4.608, 5.927], [2.537, 8.238, 8.287], [7.138, 2.282, 10.139], [1.362, 2.436, 5.693], [6.789, 8.559, 11.282], [3.079, 0.248, 9.739], [9.0, 10.304, 5.36], [9.067, 7.286, 10.796], [5.268, 10.115, 8.462], [1.043, 3.939, 8.115], [8.203, 4.44, 5.576], [8.596, 9.242, 9.144], [5.084, 3.485, 11.455], [10.07, 2.706, 11.785], [0.77, 9.31, 9.74], [4.459, 1.349, 6.579], [2.352, 8.989, 11.742], [0.972, 0.906, 5.303], [5.699, 6.04, 11.34], [0.024, 10.211, 5.881], [0.07, 5.259, 11.882], [4.045, 9.175, 6.35], [4.637, 0.644, 9.59], [6.815, 3.069, 7.359], [0.403, 8.743, 5.36], [2.076, 5.134, 7.72], [9.358, 0.05, 8.571], [3.682, 5.298, 7.942], [0.218, 3.483, 5.166], [10.279, 6.094, 5.477], [7.656, 1.917, 5.24], [5.188, 4.777, 10.45], [6.691, 7.569, 15.541], [8.255, 6.014, 13.075], [0.783, 3.766, 9.717], [0.621, 7.326, 6.1], [3.851, 5.215, 9.598], [6.869, 1.987, 12.848], [5.72, 7.497, 10.576], [6.719, 7.344, 9.274], [2.228, 7.192, 5.889], [1.905, 10.1, 10.623], [4.264, 2.882, 6.051], [7.805, 0.562, 6.105], [8.265, 0.832, 7.65], [10.093, 1.101, 11.415], [4.914, 2.133, 8.995], [6.219, 4.494, 9.271], [6.435, 10.212, 6.101], [4.238, 3.925, 7.308], [2.805, 7.447, 11.268], [4.31, 6.599, 7.188], [1.614, 6.957, 10.208], [3.308, 7.849, 6.898], [10.139, 4.024, 10.847], [1.134, 7.902, 8.957], [9.709, 0.998, 9.835], [7.058, 3.302, 5.788], [7.916, 8.16, 10.074], [3.061, 6.463, 12.463], [5.545, 3.432, 5.171], [0.199, 7.421, 7.685], [9.449, 0.233, 12.555], [1.679, 7.31, 21.649], [4.45, 1.974, 20.101], [4.184, 3.788, 24.308], [0.302, 3.79, 25.782], [5.652, 9.174, 21.639], [2.434, 3.042, 16.151], [5.599, 5.542, 23.825], [3.07, 5.537, 24.02], [2.744, 0.286, 25.83], [7.213, 8.758, 20.462], [6.847, 2.037, 25.408], [0.673, 5.523, 21.664], [8.321, 5.538, 24.02], [6.848, 9.036, 25.408], [9.698, 0.302, 22.168], [1.73, 0.304, 22.027], [4.63, 5.112, 19.916], [7.993, 7.286, 25.832], [5.553, 3.79, 25.78], [5.596, 2.04, 23.823], [3.115, 3.678, 20.154], [1.599, 9.035, 25.41], [6.874, 0.3, 21.953], [9.713, 3.797, 22.212], [1.598, 5.536, 25.411], [4.185, 7.288, 24.309], [9.766, 9.124, 20.161], [9.672, 2.128, 20.25], [1.598, 2.037, 25.408], [0.302, 0.29, 25.781], [1.83, 9.461, 19.826], [9.435, 3.787, 24.308], [9.434, 7.289, 24.308], [0.302, 7.292, 25.784], [0.348, 2.041, 23.825], [7.16, 2.077, 20.264], [1.848, 1.948, 19.994], [8.663, 7.322, 20.213], [5.587, 5.395, 21.68], [3.071, 9.036, 24.02], [9.654, 7.336, 22.144], [8.316, 3.827, 20.62], [7.994, 0.286, 25.831], [1.745, 3.74, 21.836], [8.374, 0.352, 20.522], [4.338, 3.738, 22.119], [2.743, 7.284, 25.833], [3.07, 2.039, 24.019], [7.204, 5.898, 20.6], [8.32, 9.038, 24.02], [3.091, 0.375, 20.518], [2.744, 3.786, 25.834], [3.017, 3.514, 17.998], [9.434, 0.288, 24.307], [1.792, 5.22, 19.856], [5.746, 2.047, 21.707], [4.364, 0.313, 22.187], [4.183, 0.288, 24.307], [5.552, 0.292, 25.781], [0.349, 5.542, 23.826], [8.32, 2.038, 24.018], [5.552, 7.291, 25.784], [0.617, 9.054, 21.663], [0.348, 9.041, 23.824], [9.741, 5.484, 20.237], [8.51, 7.27, 18.228], [6.849, 5.536, 25.41], [5.599, 9.04, 23.825], [4.792, 7.295, 22.028], [6.856, 3.792, 22.029], [7.994, 3.786, 25.832], [0.57, 2.057, 21.717], [6.391, 2.209, 17.738], [0.109, 10.194, 17.816], [6.472, 5.665, 17.886], [4.582, 9.493, 19.958], [4.194, 7.925, 10.462], [8.09, 3.976, 18.635], [3.139, 7.304, 19.599], [1.162, 10.033, 14.166], [3.643, 3.698, 14.761], [9.136, 6.71, 15.628], [8.469, 2.684, 14.697], [0.121, 4.019, 18.278], [2.349, 4.075, 12.772], [6.713, 9.214, 17.518], [7.119, 0.737, 15.841], [5.258, 0.75, 11.097], [7.069, 4.289, 15.868], [8.273, 0.301, 18.545], [1.235, 0.805, 11.463], [0.782, 4.02, 15.749], [1.828, 1.176, 15.988], [10.051, 8.993, 15.533], [7.369, 9.756, 13.903], [5.745, 5.574, 14.196]]}, "structure_after_r2SCAN": {"cell_angstrom": [10.5, 10.5, 31.0], "elements": "O Si Si O O Si Si O O Si O O Si O O O O O Si O O O O O O O O O Si O O Si O O O Si Si O O O Si O O O Si O O Si O O Si Si Si O Si O O O O Si O O Si Si Si O Si Si O O O O O O Hf O Hf Hf O O O O Hf Hf O Hf O O O O O O Hf Hf O O Hf Hf O O Hf O O Hf Hf O O O O Hf Hf O O Hf O O Hf O O O O O Hf O O Hf O Hf O Hf O O O O Hf O O O Hf O O O O Hf Ba Ba Ba O O O Ba Ba O Ba Ba Ba Ba Ba O O O O O O O O Ba Ba", "tags": "011101000001011010001111010101010000000011110111101000111001010111011001112211222121221112221211221122122221111211211122121212111222221211221121111111111111111111111111", "positions_angstrom": [[0.079, 10.281, 7.519], [6.165, 2.141, 11.475], [9.076, 5.912, 11.629], [8.732, 4.653, 10.555], [1.404, 2.57, 7.315], [6.343, 2.94, 8.867], [5.028, 10.358, 6.883], [2.867, 2.865, 5.205], [10.083, 4.404, 7.538], [9.795, 4.608, 5.927], [2.537, 8.238, 8.287], [7.141, 2.277, 10.122], [1.362, 2.436, 5.693], [6.847, 8.519, 11.244], [3.096, 0.26, 9.743], [9.0, 10.304, 5.36], [9.127, 7.25, 10.665], [5.268, 10.115, 8.462], [1.043, 3.939, 8.115], [8.203, 4.44, 5.576], [8.589, 9.225, 9.083], [5.046, 3.468, 11.401], [10.102, 2.655, 11.795], [0.778, 9.3, 9.726], [4.459, 1.349, 6.579], [2.399, 8.953, 11.686], [0.972, 0.906, 5.303], [5.723, 6.014, 11.334], [0.024, 10.211, 5.881], [0.108, 5.232, 11.852], [4.045, 9.175, 6.35], [4.659, 0.648, 9.606], [6.815, 3.069, 7.359], [0.403, 8.743, 5.36], [2.076, 5.134, 7.72], [9.358, 0.05, 8.571], [3.682, 5.298, 7.942], [0.218, 3.483, 5.166], [10.279, 6.094, 5.477], [7.656, 1.917, 5.24], [5.167, 4.774, 10.442], [6.836, 6.859, 15.623], [8.303, 6.098, 12.973], [0.796, 3.715, 9.702], [0.621, 7.326, 6.1], [3.851, 5.23, 9.58], [6.887, 2.261, 12.843], [5.752, 7.461, 10.571], [6.72, 7.313, 9.238], [2.228, 7.192, 5.889], [1.926, 10.079, 10.606], [4.264, 2.882, 6.051], [7.805, 0.562, 6.105], [8.265, 0.832, 7.65], [10.105, 1.046, 11.426], [4.913, 2.127, 8.98], [6.206, 4.494, 9.261], [6.435, 10.212, 6.101], [4.238, 3.925, 7.308], [2.828, 7.401, 11.239], [4.31, 6.599, 7.188], [1.626, 6.927, 10.182], [3.308, 7.849, 6.898], [10.175, 3.97, 10.857], [1.136, 7.889, 8.961], [9.706, 0.979, 9.84], [7.058, 3.302, 5.788], [7.935, 8.122, 10.008], [3.04, 6.438, 12.451], [5.545, 3.432, 5.171], [0.199, 7.421, 7.685], [9.428, 0.145, 12.522], [1.853, 6.882, 21.476], [4.646, 1.54, 19.931], [4.348, 3.36, 24.15], [0.466, 3.363, 25.624], [5.814, 8.739, 21.484], [2.644, 2.569, 16.051], [5.763, 5.115, 23.667], [3.234, 5.11, 23.862], [2.908, -0.141, 25.672], [7.361, 8.244, 20.324], [7.012, 1.609, 25.25], [0.851, 5.089, 21.51], [8.485, 5.11, 23.862], [7.012, 8.609, 25.25], [9.881, -0.12, 22.016], [1.917, -0.13, 21.862], [4.832, 4.687, 19.759], [8.157, 6.858, 25.674], [5.717, 3.363, 25.622], [5.761, 1.613, 23.664], [3.316, 3.258, 20.047], [1.763, 8.608, 25.251], [7.053, -0.145, 21.781], [9.885, 3.368, 22.049], [1.762, 5.109, 25.252], [4.349, 6.86, 24.151], [9.918, 8.695, 20.046], [9.857, 1.676, 20.104], [1.762, 1.609, 25.25], [0.467, -0.137, 25.623], [1.99, 9.032, 19.651], [9.6, 3.36, 24.15], [9.599, 6.862, 24.15], [0.466, 6.864, 25.626], [0.512, 1.614, 23.666], [7.35, 1.652, 20.135], [2.034, 1.55, 19.852], [8.857, 6.863, 20.083], [5.774, 4.966, 21.533], [3.235, 8.609, 23.862], [9.837, 6.882, 21.976], [8.493, 3.412, 20.488], [8.158, -0.141, 25.672], [1.923, 3.316, 21.707], [8.563, -0.07, 20.398], [4.511, 3.315, 21.944], [2.907, 6.857, 25.674], [3.234, 1.612, 23.861], [7.403, 5.428, 20.435], [8.484, 8.611, 23.862], [3.258, -0.051, 20.338], [2.908, 3.359, 25.675], [3.266, 3.052, 17.848], [9.598, -0.139, 24.149], [1.986, 4.763, 19.689], [5.918, 1.61, 21.562], [4.533, -0.114, 22.012], [4.348, -0.139, 24.149], [5.716, -0.136, 25.623], [0.514, 5.114, 23.667], [8.485, 1.611, 23.86], [5.716, 6.863, 25.625], [0.804, 8.623, 21.521], [0.513, 8.613, 23.666], [9.942, 5.024, 20.055], [8.795, 6.894, 18.088], [7.013, 5.109, 25.251], [5.763, 8.613, 23.667], [4.962, 6.863, 21.848], [7.025, 3.36, 21.889], [8.158, 3.359, 25.674], [0.756, 1.624, 21.579], [6.58, 1.682, 17.69], [0.133, 9.432, 17.673], [6.642, 5.148, 17.76], [4.778, 9.085, 19.768], [4.225, 7.88, 10.438], [8.309, 3.498, 18.476], [3.338, 6.867, 19.46], [1.22, 9.679, 14.068], [3.881, 3.111, 14.652], [9.314, 5.984, 15.643], [8.571, 1.796, 14.702], [0.342, 3.374, 18.197], [2.254, 4.104, 13.07], [6.76, 8.662, 17.533], [7.163, -0.005, 15.724], [5.305, 0.757, 11.1], [7.419, 3.686, 15.723], [8.41, -0.164, 18.403], [1.238, 0.748, 11.471], [1.166, 3.766, 15.524], [1.729, 0.793, 15.942], [10.089, 8.396, 15.213], [7.673, 8.752, 13.984], [6.041, 4.735, 14.064]]}, "run_times": ["melt and quench of 2 cells with the learned potential PET-MAD, 64 runs (168 atoms): 2,013 to 5,289 s each on 4 vCPUs (AMD EPYC, Intel Xeon).", "r²SCAN relaxation, 127 runs (168 atoms): 137 to 1,746 s each on 16 vCPUs (AMD EPYC, Intel Xeon).", "HSE06 single point, 4 runs (168 atoms): 495 to 1,125 s each on 16 vCPUs (AMD EPYC, Intel Xeon).", "r²SCAN relaxation (168 atoms): 643 s on 16 vCPUs (AMD EPYC)."]}